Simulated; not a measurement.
{"formula": "Pd6GaAl2", "space_group": "P4_2/mnm", "property": "relaxed structure and formation energy", "method": {"name": "r²SCAN", "program": "dft", "known_error": "On alloys and other crystals with few anions or none in our tests, it missed measured formation enthalpies by 0.05 eV per atom and volumes by 1.5% on average. Its competing phases and elements may have used any of our builds. Put on one zero, their energies agreed within 0.13 meV per atom in nine of ten, but about one magnetic run in fifty ended in another state."}, "notes": ["A learned potential took the relaxation's first steps, and DFT finished it. No distortion of lower symmetry was looked for, except any that an order of spins or orbitals brings, so the crystal may be unstable against one.", "The hull is built from a list of measured and predicted phases of these elements, in the same method. Most of those were relaxed by a learned potential and then loosely by DFT, which in a few left the potential's cell as it was.", "In our tests the cohesive energies of 22 transition metals missed by 0.4 eV per atom on average, and a compound carries its elements' errors in proportion.", "The states at the Fermi level are averaged over about 0.1 eV.", "A label such as Pd1 counts that element's sites, in the structure's order.", "The formation energy is relative to fcc Pd (ferromagnetic in r²SCAN, unlike the real metal; the moments lower that metal by about 10 meV per Pd atom), α-Ga and fcc Al.", "Our list of phases has no other structure of this formula, so none was compared."], "structure": {"cell": {"a": 7.949, "c": 4.11}, "sites": [["Pd", "4f", 0.372, 0.372, 0], ["Pd", "8i", 0.0255, 0.3215, 0], ["Ga", "2a", 0, 0, 0], ["Al", "4g", 0.2985, 0.7015, 0]], "relaxed_in": "r²SCAN", "before_relaxation": {"source": "a calculated one from the Alexandria database", "space_group": "P4_2/mnm", "cell": {"a": 8.011, "c": 4.157}, "sites": [["Pd", "4f", 0.3722, 0.3722, 0], ["Pd", "8i", 0.0257, 0.3216, 0], ["Ga", "2a", 0, 0, 0], ["Al", "4g", 0.2977, 0.7023, 0]]}}, "values": {"formation_energy_eV_per_atom": -0.719, "energy_above_hull_meV_per_atom": 48, "cohesive_energy_eV_per_atom": 4.57, "band_gap_eV": 0.0, "states_at_fermi_level_per_eV_per_atom": 0.33, "unenhanced_sommerfeld_coefficient_mJ_per_K2_per_mol_of_atoms": 0.77, "density_g_per_cm3": 9.75, "volume_Å3_per_atom": 14.43, "magnetic_order": "none", "dimensions_of_bonding": 3, "is_polar": false, "nearest_neighbours_Å": {"Pd–Ga": 2.51, "Pd–Al": 2.58}, "neighbours": {"Pd1": "2 Ga at 2.51 Å, 4 Al (2 at 2.68 and 2 at 2.81 Å) and 7 Pd (2 at 2.78, 4 at 2.84 and 1 at 2.88 Å)", "Pd2": "1 Ga at 2.56 Å, 3 Al (1 at 2.58 and 2 at 2.66 Å) and 8 Pd at 2.78 to 2.89 Å [cuboctahedron]", "Ga": "8 Pd (4 at 2.51 and 4 at 2.56 Å) [cube]", "Al": "10 Pd at 2.58 to 2.81 Å"}, "shortest_distances_of_other_pairs_Å": {"Ga–Al": 3.06}, "lowest_mixture_of_other_formulas": [{"formula": "Pd2Al", "space_group": "Pnma", "share_of_atoms": 0.667, "formation_energy_eV_per_atom": -0.828, "structure_is_from": "the Materials Project"}, {"formula": "Pd2Ga", "space_group": "Pnma", "share_of_atoms": 0.333, "formation_energy_eV_per_atom": -0.645, "structure_is_from": "the Materials Project"}], "energy_above_that_mixture_meV_per_atom": 48}, "notes_on_the_results": {"notes": ["No lower state came from starting with parallel spins."]}, "run_times": {"relaxation_and_ground_state": ["The learned potential PET-MAD, first guess at the structure, which DFT may not use (18 atoms): 12 s on 4 vCPUs (AMD EPYC).", "r²SCAN single point, 5 runs (18 atoms): from 25 s (160 k-points, light settings) to 62 s (350 k-points) on 4 vCPUs (Intel Xeon), summing to 3.6 min.", "r²SCAN relaxation (18 atoms, 160 k-points, 5 steps): 18 s on 16 vCPUs (Intel Xeon).", "r²SCAN single point with band energies (18 atoms, 180 k-points, bands at 108 k-points): 24 s on 16 vCPUs (Intel Xeon).", "Together these used 27 vCPU-minutes."]}}